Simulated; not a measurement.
{"formula": "KLiCeSe3", "space_group": "P2_1/m", "property": "electric field gradients and quadrupole couplings", "method": {"name": "r²SCAN+rVV10", "program": "dft", "known_error": "In our tests on 74 crystals, 83 quadrupole couplings of various elements lay typically 10% from the measured ones, and within 25% four times in five, though small ones can be far off."}, "notes": ["The gradients are for atoms at rest. Vzz is the tensor's principal value of largest size. A coupling is the size of eQVzz/h, for the isotope's tabulated quadrupole moment Q (Stone, IAEA, INDC(NDS)-0833, 2021). A site's number counts its element's sites in the structure's order.", "Spin–orbit coupling is left out, which can move the gradients at and beside Ce. In our tests it moved some heavy elements' by next to nothing, and Bi's in Bi₂Se₃ by over half.", "The remaining notes are on the crystal's structure and ground state.", "r²SCAN leaves the 4f electron of trivalent Ce at the Fermi level, which can make an insulator a metal. A partly filled 4f shell has several states in r²SCAN, and a calculation can end in one that is up to 0.1 eV per atom above the lowest."], "caution": "Some of these results are doubtful; see the notes after them.", "values": {"sites": {"K": {"Vzz_1e21_V_per_m2": -0.57, "asymmetry": 0.59, "isotope": "39K", "quadrupole_coupling_size_MHz": 0.824, "highest_NQR_line_MHz": 0.435}, "Li": {"Vzz_1e21_V_per_m2": 0.039, "asymmetry": 0.91, "Vzz_axis": "at 14° to its shortest bond (to Se)", "isotope": "7Li", "quadrupole_coupling_size_MHz": 0.038, "highest_NQR_line_MHz": 0.021}, "Ce": {"Vzz_1e21_V_per_m2": 7.21, "asymmetry": 0.2}, "Se1": {"Vzz_1e21_V_per_m2": 0.67, "asymmetry": 0.49}, "Se2": {"Vzz_1e21_V_per_m2": 0.65, "asymmetry": 0.66}, "Se3": {"Vzz_1e21_V_per_m2": 1.75, "asymmetry": 0.32}}}, "structure": {"cell": {"a": 8.87, "b": 4.274, "c": 9.301, "beta": 104.44}, "sites": [["K", "2e", 0.2014, 0.25, 0.2497], ["Li", "2e", 0.0807, 0.25, 0.5913], ["Ce", "2e", 0.68, 0.25, 0.159], ["Se", "2e", 0.1184, 0.25, 0.8707], ["Se", "2e", 0.5412, 0.25, 0.8402], ["Se", "2e", 0.7912, 0.25, 0.4642]], "relaxed_in": "r²SCAN+rVV10", "starting_structure": "a calculated one from the Alexandria database"}, "ground_state": {"method": "r²SCAN+rVV10", "program": "dft", "energy_above_hull_meV_per_atom": 47, "magnetic_order": "none"}, "notes_on_the_results": {"notes": ["Where the asymmetry is near 1, Vzz's sign and axis say little.", "The remaining notes are on the crystal's structure and ground state.", "At its size, the gap in r²SCAN+rVV10 is typically 20 to 40% too narrow, by our tests, and can be under half the real one.", "Its Ce comes out tetravalent, with no moment, which is doubtful in a compound without N, O, F or Cl: in our tests Ce was trivalent in all 30 such compounds that had a gap and a measured structure, though most of their formulas ask for that. So the real crystal, if it exists, may have moments on Ce, and then a narrower gap or none, whatever the method's usual error."]}, "run_times": {"this_property": ["r²SCAN+rVV10 single point with electric field gradients (12 atoms, 120 k-points): 37 s on 16 vCPUs (Intel Xeon)."]}}